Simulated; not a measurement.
{"property": "core-level binding energies and their shifts (XPS)", "molecule": "RuO4", "molecule_name": "ruthenium tetroxide", "structure_from": "One conformer of a single free molecule, which r²SCAN+rVV10 in our DFT code relaxed from the learned potential OrbMol's. Some such vapours are largely dimers, and some of these compounds may never have been made.", "series": ["Core levels of compounds of Ru, as free molecules, changing the ligands"], "definition": "A binding energy is the energy that takes one electron out of that atom's core shell, with the other electrons relaxed and the nuclei held, as in the main line of an X-ray photoelectron spectrum (XPS). It counts from the vacuum level. A shift is this line less the other, so that a positive one is a higher binding energy. Its initial-state part is the change in the depth of the shell's Kohn–Sham level without a hole, and its final-state part is the rest, which is negative where the hole is better screened. Satellites, multiplets and vibrations are left out.", "method": "Plane-wave PAW DFT in VASP 6.6.1, in r²SCAN, HSE06, RPBE and PBEsol, all on that one structure, with a cutoff of 450 eV, real-space projectors, Gaussian smearing of 0.05 eV and a cube 13 Å wide, with the Coulomb kernel cut off. The PAW files are Ru and O. Each energy is the difference of two self-consistent total energies, with and without the hole (ΔSCF). The hole is spherical and has no spin, and the rest of the core is frozen. The runs have no spin. The electron leaves the molecule. With a hole the bands' fillings are held, with few or no empty bands, so VASP's warnings of too few bands and of their order are expected. The energy is minimised until a step gains under 3 meV, or for at most 40 steps (twice, if those still gain over 30), in PBEsol from the ground state's orbitals, and then in each other functional from the last one's. That aims at the state which grows out of the ground state, though where the hole pulls an empty level down, electrons can drift into it. Charges are Bader's, from critic2, and count the hole's own. They're only a rough guide to a shift, since a hole makes its atom's basin swell, and the border between two atoms of one element moves easily.", "scale": "The calculation gives only differences, so each functional is made to match one measured line of each element, which no shift depends on: Ru 3d5/2 at 280 eV from the Fermi level in ruthenium (as given by the X-Ray Data Booklet), with HSE06 made to match r²SCAN on RuCp2 gas instead; O 1s at 539.9 eV in H2O gas (as given by Ozaki et al., 2016). ", "known_errors": "Our lab check was on free molecules. r²SCAN missed 90 measured shifts between two gases or two atoms of one by 0.14 eV on average, or 7% of their mean size (HSE06 by 0.16 eV, RPBE by 0.21 eV and PBEsol by 0.17 eV), and by 0.8 at most, and had the right sign in 86 of the 86 of 0.2 eV or more. That met our own marks. It didn't cover all of this molecule's elements. A transition metal's own line in a compound is less sure: r²SCAN missed 6 measured shifts of Ti, Cr, Fe and Co between gases by 0.45 eV on average, or 18% (HSE06 by 0.30 eV). The scale of Ru is set in a metallic crystal, and carries over to other materials less well. On such scales r²SCAN's binding energies of gases were off from measurements by -0.1 to +0.1 eV for Sn, -1.2 to -0.3 eV for Ti, -1.1 to -0.3 eV for Cr, +0.3 to +0.4 eV for Fe and +0.2 to +0.9 eV for Co (at most 0.3%), and no other element was tested. A distance between such a line and another element's has that error too, and shifts between like compounds should be surer. On the molecules by which we chose the PAW files, r²SCAN's shifts differed on average from those of all-electron PySCF, whose whole core relaxes, by 0.34 eV for Ru (5%; 3 molecules; 0.07 eV in the final-state part alone) and 0.03 eV for O (2%; 8 molecules; 0.05 eV in the final-state part alone). A line also depends on its structure: bonds 0.02 Å shorter moved one molecule's Hf 4f by 0.22 eV.", "second_code": "PySCF repeated the shifts on the same structures, also with a spherical hole that has no spin, but always in the line's own shell, and with the whole core relaxed. Its r²SCAN has all electrons, scalar relativity (X2C), and Dyall's triple-zeta basis, with its core functions on the hole's atom. That missed 84 of our check's measured shifts by 0.14 eV on average, or 7%, where VASP's r²SCAN missed them by 0.13.", "lines": [{"line": "Ru 3d5/2", "atom": "Ru1", "which_is": "Ru bonded to 4 O", "atoms_like_it_with_itself": 1, "bond_lengths_ang": {"O": [1.68, 1.68, 1.68, 1.68]}, "doubt": "The functionals differ by over 1 eV, which is far more than usual.", "binding_energy_eV": {"r²SCAN": 295.65, "HSE06": 296.21, "RPBE": 294.88, "PBEsol": 294.84}, "shifts": [{"from": "free RuCp2's Ru bonded to 10 C", "eV": {"r²SCAN": 9.88, "HSE06": 10.45, "RPBE": 9.22, "PBEsol": 9.13}, "initial-state_part_in_r²SCAN_eV": 8.72, "final-state_part_in_r²SCAN_eV": 1.16}], "that_shift_in_PySCF": {"eV": {"r²SCAN": 9.29}}, "in_r²SCAN": {"bader_charge_without_and_with_the_hole_e": [2.21, 1.74]}}, {"line": "O 1s", "atom": "O2", "which_is": "O bonded to Ru", "atoms_like_it_with_itself": 4, "bond_lengths_ang": {"Ru": [1.68]}, "binding_energy_eV": {"r²SCAN": 539.31, "HSE06": 539.38, "RPBE": 539.15, "PBEsol": 539.41}, "shifts": [{"from": "free H2O's O bonded to 2 H", "eV": {"r²SCAN": -0.59, "HSE06": -0.52, "RPBE": -0.75, "PBEsol": -0.49}, "initial-state_part_in_r²SCAN_eV": 2.52, "final-state_part_in_r²SCAN_eV": -3.11}], "that_shift_in_PySCF": {"eV": {"r²SCAN": -0.62}}, "in_r²SCAN": {"bader_charge_without_and_with_the_hole_e": [-0.55, -0.34]}}], "agreement_of_the_functionals": {"shifts_whose_sign_they_agree_on": 2, "shifts_whose_sign_they_disagree_on": 0, "their_mean_span": "0.79 eV, or 15% of the shifts' mean size"}, "structure": {"about": "In Å. The atoms with lines are numbered.", "atoms": ["Ru1 0.00 0.00 0.00", "O2 -0.41 1.57 0.44", "O -1.19 -0.63 -1.01", "O 1.47 0.01 -0.81", "O 0.13 -0.95 1.38"]}, "run_times": ["a molecule's ground state and core hole in PySCF, in r²SCAN, 2 runs (5 atoms): 91 to 99 s each on 16 vCPUs (AMD EPYC)."]}